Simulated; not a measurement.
{"material": "amorphous SiO₂/largely crystalline HfO₂ with an oxide layer of 50% Bi and 50% Ca", "family": "dipole layers between amorphous silica and largely crystalline hafnia", "design": {"dopant": "Ca", "codopant": "Bi", "share": 50}, "added_cations_1e14_per_cm2": {"Bi": 3.63, "Ca": 3.63}, "method": "Learned potentials made this structure. NEP89 quenched the two films, and PET-MAD relaxed them, and then, with every mass set to 25 u, melted the middle of the stack at 5000 K, held it at 3200 K for 4.5 ps, cooled it to 1400 K in 9 ps and then to 100 K, and relaxed it. r²SCAN at 500 eV (PAW, Γ point, dipole correction) then relaxed it for up to 12 steps, towards 0.12 eV/Å. Atoms tagged 0 stayed where the potentials put them, and those tagged 2 moved as one body. The undoped stacks' and crystalline oxides' values were calculated beforehand in the DFT code, with the same PAW files. A threshold shift is the vacuum step of a blank, which is the same stack with a layer of HfO₂, less this stack's.", "check_against_measurements": "This method missed its check: for six elements, differences between mean shifts were 0.32 V off, where 0.25 was allowed and predicting no change gives 0.44. That supports a large change's direction, and not its size. The other quantities are unchecked. No measured shift was compared for Bi. No measured shift was compared for Ca.", "limits": "There is no silicon channel, gate metal or fixed charge, and the layer was put at the interface by hand. The potentials have no explicit long-range electrostatics. PET-MAD's energies favour large dipoles more than r²SCAN's do, so it probably exaggerates differences between layers. The slab's free faces can set its gap. The melt's height is fixed by an assumed volume for each oxide, which the added thickness mostly repeats.", "note": "This is one small glass. Its step scatters from glass to glass by 0.6 to 1.2 V, depending on the layer, so only the mean of many is a prediction. A state's shares are as the DFT code divides it among the atoms, and another division would give other shares.", "zero_of_the_shifts": "The blank only adds HfO₂ to HfO₂, which should shift nothing, yet its vacuum step lies 0.26 ± 0.05 V from that of the stack with no layer, for an unknown cause. So the zero of these shifts is unsure by about that much, and those from the blank were mostly more negative than the measured ones.", "threshold_shift_of_all_cells_V": {"mean": -0.897, "standard_error": 0.081, "cells": 127, "mean_from_the_stack_with_no_layer": -0.626}, "r2SCAN": {"vacuum_step_hafnia_less_silica_eV": -1.193, "slab_gap_eV": 3.191, "highest_filled_state_shares": {"O": 0.77, "Si": 0.03, "Hf": 0.0, "Bi": 0.19, "Ca": 0.0}, "lowest_empty_state_shares": {"O": 0.43, "Si": 0.02, "Hf": 0.03, "Bi": 0.5, "Ca": 0.02}, "threshold_shift_V": 0.022, "largest_force_left_eV_per_angstrom": 0.092, "dopants": {"Bi": {"effective_coordination_number": 3.15, "oxygen_bond_angstrom": 2.152, "share_of_its_oxygens_on_Si": 0.55, "share_of_its_oxygens_on_Hf": 0.36}, "Ca": {"effective_coordination_number": 4.72, "oxygen_bond_angstrom": 2.347, "share_of_its_oxygens_on_Si": 0.29, "share_of_its_oxygens_on_Hf": 0.65}}, "Si_O_Si_bridges": 44, "oxygens_on_one_Si": 8, "O_O_bonds": 0}, "structure_from_the_learned_potentials": {"cell_angstrom": [10.5, 10.5, 29.0], "elements": "O O O O O Si Si O O O O O O O Si O O Si O O O Si Si Si Si O O Si O O O Si O Si O O O O O O O Si O O O Si O Si O O Si Si O O Si O Si O O Si Si O O O Si O Si O O Si O Si Hf Hf Hf Hf Hf O O O O Hf O O Hf O Hf Hf Hf O O O O Hf O Hf O O O O O O O O O O O O O O O Hf Hf O Hf O Hf O O O Hf O Hf O O O O Hf O Hf O Hf Hf Hf O O O O O O O O O Hf O Bi Ca Ca O O O Ca Ca O O Bi O O O Bi Bi O", "tags": "111011110011111000011110100010110000011011011000010000010010110001100001212121212122212122111222111222212211211212212212111122111111212212212211111111111111111111", "positions_angstrom": [[3.902, 8.019, 18.08], [2.416, 9.946, 10.403], [2.355, 4.692, 9.83], [6.349, 4.383, 5.639], [6.885, 9.006, 9.087], [4.244, 6.565, 12.529], [1.993, 5.031, 11.358], [5.468, 5.892, 11.587], [3.03, 7.819, 5.991], [0.044, 4.913, 8.37], [0.057, 0.379, 9.688], [9.086, 3.495, 12.528], [7.578, 10.298, 11.274], [8.03, 5.282, 11.038], [5.05, 9.091, 14.054], [4.617, 9.996, 6.16], [5.6, 1.878, 5.645], [1.66, 4.864, 8.426], [2.139, 3.711, 7.394], [2.752, 6.375, 11.859], [7.353, 7.727, 11.355], [3.172, 2.403, 11.32], [2.6, 9.839, 8.789], [7.954, 4.515, 5.903], [6.828, 6.323, 10.772], [3.749, 8.804, 8.34], [10.024, 2.492, 7.325], [2.183, 3.877, 5.773], [4.286, 2.448, 10.108], [4.959, 3.397, 7.719], [4.458, 8.134, 12.824], [9.358, 4.349, 11.213], [3.728, 3.622, 5.343], [8.817, 10.15, 6.04], [9.662, 0.844, 5.308], [1.021, 2.878, 5.177], [1.15, 9.013, 8.338], [9.104, 1.244, 14.103], [6.478, 6.438, 9.201], [2.187, 6.271, 7.831], [0.355, 5.065, 11.436], [3.834, 1.394, 14.113], [5.723, 0.973, 8.118], [9.326, 8.647, 9.866], [3.136, 0.883, 8.317], [6.803, 7.678, 8.19], [1.872, 5.429, 5.364], [10.202, 9.527, 8.822], [5.679, 7.827, 7.021], [3.653, 1.395, 12.453], [5.149, 3.364, 6.091], [10.038, 2.383, 5.697], [9.385, 9.998, 7.541], [8.171, 4.303, 7.519], [5.798, 0.552, 6.536], [2.825, 3.82, 12.086], [9.48, 3.697, 8.267], [8.848, 3.365, 5.157], [1.725, 1.966, 10.744], [4.233, 8.568, 6.826], [7.803, 8.992, 10.434], [9.29, 3.373, 9.861], [7.244, 10.468, 6.156], [8.555, 5.945, 5.387], [9.135, 7.288, 6.106], [0.496, 0.146, 12.264], [4.461, 1.952, 8.558], [8.223, 7.359, 7.465], [0.26, 7.228, 6.284], [1.817, 6.752, 6.319], [8.934, 8.699, 5.305], [1.202, 0.43, 10.863], [0.984, 1.336, 23.407], [4.98, 4.837, 19.771], [3.578, 3.086, 22.322], [0.076, 8.416, 19.705], [8.827, 6.586, 22.298], [6.261, 3.346, 19.482], [2.462, 4.835, 22.026], [3.714, 6.551, 20.192], [7.707, 4.837, 22.014], [2.425, 3.104, 18.494], [4.949, 3.09, 23.795], [7.391, 10.081, 23.832], [6.243, 1.335, 23.418], [8.828, 4.885, 18.205], [3.579, 6.588, 22.319], [8.097, 10.083, 18.209], [8.825, 10.086, 22.298], [2.136, 3.084, 23.843], [1.242, 4.776, 18.121], [3.821, 4.84, 18.138], [5.21, 8.043, 15.319], [6.244, 4.836, 23.415], [10.194, 3.086, 23.774], [0.988, 4.834, 23.408], [1.328, 1.542, 18.031], [7.152, 6.428, 16.813], [2.542, 6.436, 16.183], [4.989, 1.342, 21.836], [4.989, 8.336, 21.835], [7.392, 6.586, 23.829], [2.134, 6.587, 23.835], [3.924, 1.663, 18.088], [7.708, 8.336, 22.011], [10.236, 1.34, 21.817], [9.082, 3.097, 20.127], [3.762, 3.108, 20.203], [10.236, 8.34, 21.819], [6.223, 6.386, 19.685], [1.106, 3.107, 20.033], [6.245, 8.334, 23.413], [8.544, 4.965, 15.916], [7.392, 3.087, 23.831], [0.988, 8.337, 23.406], [1.251, 8.186, 17.753], [3.577, 10.089, 22.318], [4.948, 10.089, 23.79], [4.376, 5.6, 13.821], [2.133, 10.087, 23.839], [7.901, 2.866, 18.382], [6.731, 8.694, 18.861], [5.071, 1.482, 19.629], [4.228, 10.108, 20.035], [10.195, 6.587, 23.773], [4.948, 6.588, 23.795], [6.708, 1.051, 18.574], [5.002, 8.211, 19.686], [9.085, 6.546, 20.214], [2.456, 6.51, 18.341], [7.909, 9.853, 16.33], [10.378, 4.829, 19.676], [8.825, 3.087, 22.299], [0.092, 1.295, 19.667], [2.46, 1.339, 22.024], [10.236, 4.835, 21.821], [9.144, 10.096, 20.155], [2.463, 8.34, 22.025], [4.986, 4.841, 21.836], [1.205, 10.056, 19.772], [10.192, 10.092, 23.772], [7.707, 1.336, 22.02], [6.512, 9.674, 13.874], [7.841, 6.854, 18.595], [9.227, 1.335, 18.139], [4.771, 6.095, 15.888], [7.11, 1.063, 15.162], [7.64, 8.019, 15.092], [7.528, 3.234, 16.483], [3.988, 10.266, 14.457], [7.352, 5.395, 14.428], [2.685, 10.184, 18.021], [6.112, 4.075, 13.302], [5.232, 2.203, 14.342], [9.214, 8.307, 18.222], [9.035, 1.159, 11.98], [9.703, 6.748, 15.669], [10.182, 3.875, 15.541], [2.512, 1.918, 14.873], [0.409, 2.594, 14.163], [0.974, 7.774, 15.666], [1.069, 6.625, 19.844]]}, "structure_after_r2SCAN": {"cell_angstrom": [10.5, 10.5, 29.0], "elements": "O O O O O Si Si O O O O O O O Si O O Si O O O Si Si Si Si O O Si O O O Si O Si O O O O O O O Si O O O Si O Si O O Si Si O O Si O Si O O Si Si O O O Si O Si O O Si O Si Hf Hf Hf Hf Hf O O O O Hf O O Hf O Hf Hf Hf O O O O Hf O Hf O O O O O O O O O O O O O O O Hf Hf O Hf O Hf O O O Hf O Hf O O O O Hf O Hf O Hf Hf Hf O O O O O O O O O Hf O Bi Ca Ca O O O Ca Ca O O Bi O O O Bi Bi O", "tags": "111011110011111000011110100010110000011011011000010000010010110001100001212121212122212122111222111222212211211212212212111122111111212212212211111111111111111111", "positions_angstrom": [[4.034, 7.716, 18.425], [2.424, 9.905, 10.41], [2.367, 4.696, 9.832], [6.349, 4.383, 5.639], [6.882, 8.999, 9.095], [4.354, 6.449, 12.641], [2.064, 4.98, 11.385], [5.573, 5.81, 11.673], [3.03, 7.819, 5.991], [0.044, 4.913, 8.37], [0.075, 0.369, 9.707], [9.128, 3.402, 12.53], [7.582, 10.283, 11.282], [8.118, 5.262, 11.06], [5.182, 8.947, 14.215], [4.617, 9.996, 6.16], [5.6, 1.878, 5.645], [1.66, 4.864, 8.426], [2.139, 3.711, 7.394], [2.861, 6.287, 11.946], [7.386, 7.701, 11.356], [3.257, 2.338, 11.369], [2.598, 9.834, 8.795], [7.954, 4.515, 5.903], [6.889, 6.282, 10.794], [3.749, 8.804, 8.34], [10.024, 2.492, 7.325], [2.183, 3.877, 5.773], [4.318, 2.407, 10.114], [4.959, 3.397, 7.719], [4.6, 8.006, 12.974], [9.417, 4.282, 11.232], [3.728, 3.622, 5.343], [8.817, 10.15, 6.04], [9.662, 0.844, 5.308], [1.021, 2.878, 5.177], [1.15, 9.013, 8.338], [9.263, 1.185, 14.289], [6.502, 6.431, 9.223], [2.187, 6.271, 7.831], [0.421, 4.985, 11.489], [4.015, 1.311, 14.165], [5.723, 0.973, 8.118], [9.326, 8.64, 9.856], [3.128, 0.882, 8.32], [6.803, 7.678, 8.19], [1.872, 5.429, 5.364], [10.202, 9.527, 8.822], [5.679, 7.827, 7.021], [3.836, 1.381, 12.502], [5.149, 3.364, 6.091], [10.038, 2.383, 5.697], [9.385, 9.998, 7.541], [8.171, 4.303, 7.519], [5.798, 0.552, 6.536], [2.903, 3.767, 12.092], [9.48, 3.697, 8.267], [8.848, 3.365, 5.157], [1.795, 1.898, 10.839], [4.233, 8.568, 6.826], [7.807, 8.979, 10.445], [9.323, 3.339, 9.857], [7.244, 10.468, 6.156], [8.555, 5.945, 5.387], [9.135, 7.288, 6.106], [0.519, 0.086, 12.292], [4.458, 1.943, 8.558], [8.223, 7.359, 7.465], [0.26, 7.228, 6.284], [1.817, 6.752, 6.319], [8.934, 8.699, 5.305], [1.212, 0.385, 10.888], [1.087, 1.061, 23.774], [5.079, 4.57, 20.131], [3.682, 2.811, 22.69], [0.155, 8.133, 20.073], [8.93, 6.311, 22.666], [6.353, 3.086, 19.808], [2.565, 4.56, 22.394], [3.811, 6.28, 20.552], [7.81, 4.562, 22.382], [2.526, 2.831, 18.878], [5.052, 2.815, 24.163], [7.494, 9.805, 24.2], [6.346, 1.059, 23.786], [8.934, 4.621, 18.547], [3.682, 6.313, 22.687], [8.197, 9.817, 18.538], [8.928, 9.811, 22.665], [2.239, 2.809, 24.211], [1.338, 4.5, 18.487], [3.926, 4.573, 18.491], [5.208, 7.917, 15.522], [6.347, 4.561, 23.783], [10.297, 2.811, 24.141], [1.091, 4.558, 23.776], [1.452, 1.246, 18.429], [7.233, 6.173, 17.118], [2.587, 6.205, 16.503], [5.092, 1.067, 22.204], [5.092, 8.061, 22.203], [7.496, 6.311, 24.197], [2.237, 6.311, 24.203], [4.044, 1.401, 18.46], [7.811, 8.06, 22.379], [10.339, 1.064, 22.185], [9.173, 2.828, 20.487], [3.863, 2.842, 20.573], [10.34, 8.065, 22.186], [6.331, 6.107, 20.018], [1.2, 2.838, 20.404], [6.348, 8.058, 23.781], [8.637, 4.697, 16.223], [7.495, 2.812, 24.199], [1.091, 8.062, 23.774], [1.367, 7.926, 18.165], [3.68, 9.814, 22.686], [5.051, 9.814, 24.158], [4.494, 5.496, 13.95], [2.236, 9.812, 24.207], [8.009, 2.592, 18.738], [6.838, 8.42, 19.192], [5.186, 1.225, 19.997], [4.351, 9.829, 20.383], [10.298, 6.312, 24.141], [5.051, 6.313, 24.163], [6.832, 0.778, 18.98], [5.125, 7.928, 20.038], [9.179, 6.291, 20.562], [2.561, 6.225, 18.715], [8.018, 9.668, 16.644], [10.47, 4.564, 20.039], [8.928, 2.812, 22.666], [0.187, 1.016, 20.043], [2.564, 1.063, 22.391], [10.339, 4.559, 22.188], [9.233, 9.816, 20.509], [2.566, 8.065, 22.393], [5.09, 4.566, 22.203], [1.293, 9.771, 20.181], [10.295, 9.817, 24.14], [7.81, 1.06, 22.388], [6.69, 9.444, 14.118], [7.939, 6.576, 18.91], [9.342, 1.065, 18.503], [4.761, 5.96, 16.083], [7.286, 0.897, 15.406], [7.704, 7.805, 15.441], [7.684, 2.947, 16.82], [4.155, 10.186, 14.492], [7.513, 5.135, 14.704], [2.803, 9.899, 18.464], [6.268, 3.972, 13.427], [5.432, 2.074, 14.43], [9.318, 8.04, 18.55], [9.053, 1.071, 12.17], [9.774, 6.522, 16.051], [10.319, 3.685, 15.749], [2.695, 1.876, 14.912], [0.574, 2.528, 14.287], [1.012, 7.577, 16.08], [1.173, 6.342, 20.215]]}, "run_times": ["melt and quench of 2 cells with the learned potential PET-MAD, 64 runs (162 atoms): 3,067 to 6,773 s each on 4 vCPUs (AMD EPYC, Intel Xeon).", "r²SCAN relaxation, 128 runs (162 atoms): 112 to 903 s each on 16 vCPUs (AMD EPYC, Intel Xeon).", "HSE06 single point, 4 runs (162 atoms): 463 to 796 s each on 16 vCPUs (AMD EPYC)."]}